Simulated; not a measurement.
{"formula": "Hg3Te2Se", "space_group": "Imm2", "property": "band gap", "method": {"name": "HSE06, without phonons or spin–orbit coupling, but for the values that name the coupling", "program": "dft", "known_error": "In our tests HSE06 closed several narrow gaps, of up to 0.3 eV, and an optical one of 0.75 eV. A zero can also be false where the real crystal has a lower symmetry."}, "notes": ["The calculation keeps the crystal's symmetry, so it could miss a gap that needs orbitals or charges to order, or atoms to pair."], "caution": "The crystal's structure or ground state is in some doubt; see the notes after the results.", "values": {"band_gap_eV": 0.0, "band_gap_with_spin_orbit_eV": 0.0}, "structure": {"cell": {"a": 4.53, "b": 13.592, "c": 6.381}, "sites": [["Hg", "2a", 0, 0, 0], ["Hg", "4d", 0, 0.3414, 0.0251], ["Te", "4d", 0, 0.166, 0.2644], ["Se", "2b", 0, 0.5, 0.2698]], "relaxed_in": "r²SCAN+rVV10", "starting_structure": "a calculated one from the Alexandria database"}, "ground_state": {"method": "r²SCAN+rVV10", "program": "dft", "energy_above_hull_meV_per_atom": 14, "band_gap_eV": 0.0, "band_gap_with_spin_orbit_eV": 0.0, "magnetic_order": "none"}, "notes_on_the_results": {"notes": ["The bands touch, cross or nearly do, so any gap is under 0.05 eV.", "The band edges aren't followed once the gap has closed, so how far the bands overlap or have crossed is unknown.", "When HSE06 is made self-consistent with spin–orbit coupling, any gap is still under 0.05 eV.", "The remaining notes are on the crystal's structure and ground state.", "The ground state's bands, in r²SCAN+rVV10, touch or overlap only slightly, and that functional can close a real gap."]}, "run_times": {"this_property": ["HSE06 single point with band energies (6 atoms, 72 k-points, bands at 2 k-points): 56 s on 16 vCPUs (AMD EPYC).", "HSE06+SOC single point with band energies (6 atoms, 72 k-points, bands at 2 k-points): 3.8 min on 32 vCPUs (AMD EPYC).", "Together these used 2.3 vCPU-hours."]}}